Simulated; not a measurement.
{"series": "The residual resistivity of silicides with F on sites of Si, about 3 for each 100 of all the crystal's sites", "what_changes": "the host", "about": "These values are gathered from the members' own records, and the series may have further members that aren't given here. A pair of members is compared in the methods that have both. The methods disagree on it if two put it in opposite orders, each by more than any stated margin, and it's otherwise too close to tell if one is within that margin. Signs are counted likewise. A percentage is null where the mean size is within the margin. Agreement between methods doesn't show that they're right.", "quantities": [{"quantity": "the residual resistivity, in µΩ·cm", "methods_and_checks": ["The Kubo–Greenwood formula on plane-wave DFT in VASP, with our own extrapolation from an added scattering rate η to none, in three random supercells of about 200 sites, with their atoms at rest after relaxations by a learned potential and then PBEsol. The cells' scatter leaves a value unsure by several per cent or more, in all the methods alike, so close members' order is unsure. We didn't calculate whether a crystal would hold so much disorder. We compared about 680 of our results with about 3 defects for each 100 sites, in PBEsol, with the dilute limit by another method and program, which they needn't match exactly. In hosts with ample carriers, about 530 defects with no spin gave a median of 0.99 times that limit, with four fifths between 0.78 and 1.22 times, and all between 0.3 and 2.5. Another 70 weak scatterers, whose limit is under 5 µΩ·cm, gave 0.8 to 2.3 times, and 34 that were run with spin 0.2 to 1.9. In semimetals and other hosts with few carriers, 46 gave 0.1 to 3.3 times. That leaves out the cases that we call unresolved and ten whose guests lay in another place, and no larger amount was compared. The functionals share these errors, so their spread is no bound on them. This method narrowly passed its lab check on crystals. r²SCAN (or PBEsol, for three with moments) was off by a factor of 1.32 on average, where our limit for passing is 1.35, against the measured residual resistivities of 21 crystals with 2 to 26% of vacancies or solutes. It gave 0.6 to 1.3 times the measured value, but 3.5 times for one nitride whose perfect crystal is unstable. It put in the right order all ten pairs that differ only in amount, and whose measured values differ by over 20%. None had interstitials or exchanged atoms, and none was of NiAl, TiN, Ru, Mo, Rh or Ir."], "members": [{"member": "NiSi (MnP type), with 3.1 for each 100 of all its sites, which is 6% of its Si sites", "note": "A cell changed its shape by 4%, which a film's surroundings might not allow.", "r²SCAN": 86.3, "PBEsol": 83.3, "LDA": 82.6}, {"member": "NiSi2 (fluorite), with 2.9 for each 100 of all its sites, which is 4% of its Si sites", "note": "In the relaxation up to 6 of a cell's atoms on sites moved by over 0.6 Å, so many of its defects may have changed their form, and the name says only how they began. A relaxation stopped early, with forces of up to 0.09 eV/Å and pressures of up to 0.4 GPa.", "r²SCAN": 88.5, "PBEsol": 72.4, "LDA": 69.2}, {"member": "TiSi2 (C54), with 2.9 for each 100 of all its sites, which is 4% of its Si sites", "r²SCAN": 82.6, "PBEsol": 80.4, "LDA": 80.6}], "agreement": {"margin": 2.0, "all methods": {"on_each_member's_sign": {"agree": 3, "disagree": 0}, "on_each_pair's_order": {"agree": 0, "disagree": 2, "too_close_to_tell": 1}}, "PBEsol against r²SCAN": {"on_each_member's_sign": {"agree": 3, "disagree": 0}, "on_each_pair's_order": {"agree": 1, "disagree": 2}, "mean_difference": -7.1, "mean_absolute_difference_as_percent_of_the_mean_size": 8.3, "mean_absolute_difference_in_changes_between_members_as_percent_of_their_mean_size": 235.6}, "LDA against r²SCAN": {"on_each_member's_sign": {"agree": 3, "disagree": 0}, "on_each_pair's_order": {"agree": 0, "disagree": 2, "too_close_to_tell": 1}, "mean_difference": -8.33, "mean_absolute_difference_as_percent_of_the_mean_size": 9.7, "mean_absolute_difference_in_changes_between_members_as_percent_of_their_mean_size": 293.2}}}]}